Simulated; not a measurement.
{"formula": "Pd3PtSi2", "space_group": "Pmc2_1", "property": "Bader charges", "method": {"name": "r²SCAN, with Bader's analysis of the density", "program": "our DFT code", "known_error": "In our tests on over 100 crystals, our DFT code's and VASP's mean charges of an element differed by 0.01 e in the median, and by about 0.3 e at most, in perchlorates, where our DFT code's match a calculation with all the electrons."}, "notes": ["Sites are numbered by element in the order of the structure's list, and are given only where an element's atoms differ by 0.05 e or more.", "A Bader charge is not an oxidation state: in a salt it's usually smaller, and in an alloy it also counts how the atoms share the space.", "Our own script averages the atoms' charges, and gives any maximum of the density on a bond between two like atoms of a non-metal or metalloid to those atoms.", "Electrons between the atoms, as in an electride, count as an atom's unless the density has a maximum there.", "The values leave out spin–orbit coupling."], "structure": {"cell": {"a": 3.707, "b": 7.323, "c": 6.306}, "sites": [["Pd", "2a", 0, 0.0863, 0], ["Pd", "2a", 0, 0.3229, 0.3979], ["Pd", "2b", 0.5, 0.1777, 0.6714], ["Pt", "2b", 0.5, 0.3993, 0.0603], ["Si", "2a", 0, 0.3735, 0.7881], ["Si", "2b", 0.5, 0.127, 0.2848]], "relaxed_in": "r²SCAN", "starting_structure": "a calculated one from the Alexandria database"}, "values": {"mean_charges_e": {"Pd": -0.43, "Pt": -0.66, "Si": 0.98}, "charges_of_unlike_sites_e": {"Pd1": -0.18, "Pd2": -0.55, "Pd3": -0.56}, "mean_basin_volumes_Å3": {"Pd": 15.7, "Pt": 18.6, "Si": 10.0}}, "ground_state": {"method": "r²SCAN", "program": "our DFT code", "energy_above_hull_meV_per_atom": 51, "magnetic_order": "none"}, "run_times": {"this_property": ["Our DFT code, r²SCAN single point with Bader charges (12 atoms, 500 k-points): 77 s on 4 vCPUs (AMD EPYC)."]}}